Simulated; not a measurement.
{"formula": "Y2Rh5Zn2Ga", "space_group": "P4/mbm", "property": "plasma frequency and Fermi velocity", "method": {"name": "r²SCAN", "program": "The DFT code and BoltzTraP2 26.3.1", "known_error": "In our tests on 28 metals, its plasma frequencies missed the measured ones by 13% in the median and were mostly too high, most of all in the magnets Fe and FeSn, at 1.7 and 2.6 times the measured."}, "notes": ["BoltzTraP2 interpolated the bands from 1124 irreducible k-points. The sums over the Fermi surface are at 300 K, without spin–orbit coupling. The plasma frequency is Drude's, unscreened. All electrons are taken to have one mean free path λ, which isn't calculated. Correlations that make electrons heavier are left out."], "structure": {"cell": {"a": 9.599, "c": 3.522}, "sites": [["Y", "4g", 0.1732, 0.6732, 0], ["Rh", "2c", 0, 0.5, 0.5], ["Rh", "8j", 0.0647, 0.1987, 0.5], ["Zn", "4g", 0.3735, 0.8735, 0], ["Ga", "2a", 0, 0, 0]], "relaxed_in": "r²SCAN", "starting_structure": "a calculated one from the Alexandria database"}, "values": {"plasma_frequency_eV": 3.92, "rms_fermi_velocity_1e5_m_per_s": 4.19, "resistivity_times_mean_free_path_1e-16_ohm_m2": 14.4, "lowest_plasma_frequency_eV": 3.12, "highest_plasma_frequency_eV": 5.15, "resistivity_times_mean_free_path_along_best_axis_1e-16_ohm_m2": 8.21, "resistivity_times_mean_free_path_along_worst_axis_1e-16_ohm_m2": 23.0}, "ground_state": {"method": "r²SCAN", "program": "dft", "energy_above_hull_meV_per_atom": 69, "magnetic_order": "none"}, "notes_on_the_results": {"notes": ["The plasma frequency is 3.12 eV in the ab plane and 5.15 along c, with a root mean square of 3.92. On their own k-mesh, these sums have 0.54 states per eV and atom at the Fermi level.", "The resistivity times λ is 23.0 × 10⁻¹⁶ Ω m² in the ab plane and 8.21 along c, with a harmonic mean of 14.4."]}, "run_times": {"this_property": ["r²SCAN single point with band energies, 10 runs (20 atoms, 144 k-points): from 18 s (bands at 36 k-points) to 1.8 min (bands at 320 k-points) on 16 vCPUs, summing to 11 min.", "BoltzTraP2, band interpolation and Boltzmann transport, 5 runs (20 atoms): from 6 s (14 bands, 36 irreducible k-points) to 14 s (16 bands, 1,124 irreducible k-points) on 4 vCPUs (AMD EPYC), summing to 41 s.", "Together these used 2.9 vCPU-hours."]}}